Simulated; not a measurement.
{"formula": "Ba4Ti3O10", "space_group": "Fmm2", "property": "point defect", "of": {"defect": "interstitial Ti"}, "method": {"name": "HSE06 supercell at one k-point, with the atoms held where r²SCAN left them after a search in PBEsol, and corrected for its size", "program": "VASP 6.6.1, with our DFT code for the band gap and the permittivities, and pydefect 0.10.1 for the correction", "known_error": "This sort of defect wasn't checked systematically, but donors' levels deeper than 0.1 eV were 0.3 eV from measured ones on average, and anion vacancies' 0.5 eV."}, "notes": ["Charges from +4 to +2 were calculated, in a supercell of 85 atoms whose images lie 9.0 Å apart. There, at one mean-value k-point, away from Γ, VASP relaxed nine defect structures with PBEsol, and then, with r²SCAN, the best at each charge that the defect held. A relaxation stops, often at its first step in the second functional, once it is predicted to gain under 4 meV more in the first or 8 meV in the second, and that gain is counted. One that runs out of steps may have up to 50 meV left. The size correction (after Kumagai and Oba) uses a static permittivity of 29 to 44 by axis.", "Where Ti has a partly filled d or f shell, its levels are less sure, since its structures and spins come from semilocal functionals, and a hybrid too can misplace such a shell.", "Each charge's spin was chosen at a k-point that splits degenerate levels, and in PBEsol unless another came close there, so a higher one may be the true one. Only its likeliest places were calculated, so a lower one may have been missed. Only the nearest neighbours are listed, so longer bonds may be left out.", "In such a compound of Ti, HSE06's gap may be too wide as well as too narrow, and the levels' depths err with it.", "The remaining notes are on the crystal's structure and ground state.", "The gap in r²SCAN is typically 20 to 30% too narrow, by our tests."], "caution": "Some of these results are doubtful; see the notes after them.", "structure": {"cell": {"a": 5.701, "b": 29.168, "c": 5.722}, "sites": [["Ba", "8c", 0, 0.0677, 0], ["Ba", "8c", 0, 0.2016, 0.0016], ["Ti", "4a", 0, 0, 0.4855], ["Ti", "8c", 0, 0.1374, 0.4879], ["O", "8c", 0, 0.068, 0.5158], ["O", "8c", 0, 0.2036, 0.5152], ["O", "8d", 0.244, 0, 0.2691], ["O", "16e", 0.2446, 0.1369, 0.2669]], "relaxed_in": "r²SCAN", "starting_structure": "a calculated one from the Materials Project"}, "values": {"host_band_gap_eV": 3.84, "stable_charges": null, "transition_levels": [{"charges": "+4/+3", "above_valence_band_eV": null, "below_conduction_band_eV": null}, {"charges": "+3/+2", "above_valence_band_eV": null, "below_conduction_band_eV": null}, {"charges": "+2/+1", "above_valence_band_eV": null, "below_conduction_band_eV": null}, {"charges": "+1/0", "above_valence_band_eV": null, "below_conduction_band_eV": null}]}, "ground_state": {"method": "r²SCAN", "program": "our DFT code", "energy_above_hull_meV_per_atom": 3, "magnetic_order": "none"}, "notes_on_the_results": {"notes": ["VASP then ran HSE06 on three of the defect's structures and on the perfect cell, with the atoms held. Those are the states that were stable in r²SCAN or might become so, with any other spin that lay lowest in PBEsol but that neither of the two could hold, and the hybrid hasn't tested any other charge. The valence-band top is the perfect cell's highest level, moved by r²SCAN's step from its k-point to the true top, and the gap of 3.8 eV is HSE06's by our DFT code.", "The study in r²SCAN has these doubts. An electron traps itself beside it by 0.42 eV, and in the perfect crystal by 0.37 eV, so the defect hardly binds it, and the energy and levels at a charge of +3 aren't counted. Whether a charge more negative than +2 is stable isn't known, since that turns on an energy that this method can't give. The hybrid ran only on its structures, so a level beside a charge of +3 isn't settled here either.", "As the Fermi level rises through the gap, the defect's charge seems to go from +4 to +3, then +2, then +1, then 0. (+4/+3) isn't settled, and came out 3.31 eV above the valence-band top and 0.53 eV below the conduction-band bottom. (+3/+2) isn't settled: at a charge of +2, a further electron may well be held like the one before it, but this method can't show by how much. (+2/+1) isn't settled: at a charge of +2, a further electron may well be held like the one before it, but this method can't show by how much. (+1/0) isn't settled: at a charge of +1, a further electron may well be held like the one before it, but this method can't show by how much. It isn't known whether the defect can turn negative.", "Counting from the valence-band top, the study from r²SCAN's energies, in the same gap, has (+4/+3) at 3.42 eV; (+3/+2) not settled; (+2/+1) not settled; (+1/0) not settled. That study's energy at a charge of +3 isn't plain r²SCAN's, whose self-interaction tends to spread a carrier. The trapped electron's energy is taken from its orbital, as calculated in the same structure without that carrier. Not all of that study's levels are settled.", "At a charge of +4, it has 4 O at 1.85 Å. At a charge of +3, with one unpaired electron and 71% of the atoms' spin on one Ti, it has 4 O at 1.85 Å.", "At a charge of +3, HSE06 leaves a force of 0.8 eV/Å, net of any in the perfect cell, on an atom, so that state might gain up to some tenths of an eV by relaxing. With self-interaction taken out, the study in r²SCAN traps an electron 0.42 eV from the conduction-band bottom, at a charge of +3. Methods can differ by half an eV or more on such a carrier, even on one structure."]}, "run_times": {"this_property": ["Our DFT code, r²SCAN single point (17 atoms, 40 k-points): 17 s on 4 vCPUs (AMD EPYC).", "Our DFT code, HSE06 single point with band energies (17 atoms, 49 k-points, bands at 4 k-points): 2.2 min on 16 vCPUs (AMD EPYC).", "Our DFT code, r²SCAN single point with band energies (17 atoms, 81 k-points, bands at 4 k-points): 24 s on 4 vCPUs (AMD EPYC).", "Our DFT code, r²SCAN DFPT Γ-point phonons, permittivity and Born charges with their ground state (17 atoms, 60 k-points, further k-points of its own for the field's response): 45 s on 16 vCPUs (AMD EPYC).", "pydefect, finite-size charge corrections, 23 runs: 2 to 8 s each on 4 vCPUs (AMD EPYC), summing to 72 s.", "Its runs, timed or not, include those on the perfect crystal, and the semilocal search for the defect's structures."]}}